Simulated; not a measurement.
{"formula": "Ta5Nb3", "space_group": "P4/mmm", "property": "electric field gradients and quadrupole couplings", "method": {"name": "r²SCAN", "program": "dft", "known_error": "In our tests on 74 crystals, 83 quadrupole couplings of various elements lay typically 10% from the measured ones, and within 25% four times in five, though small ones can be far off."}, "notes": ["Spin–orbit coupling is left out, which can move the gradients at and beside Ta. In our tests it moved some heavy elements' by next to nothing, and Bi's in Bi₂Se₃ by over half."], "caution": "Some of these results are doubtful; see the notes after them.", "values": {"sites": null}, "structure": {"cell": {"a": 3.302, "c": 13.238}, "sites": [["Ta", "1a", 0, 0, 0], ["Ta", "2g", 0, 0, 0.2492], ["Ta", "2h", 0.5, 0.5, 0.3758], ["Nb", "1b", 0, 0, 0.5], ["Nb", "2h", 0.5, 0.5, 0.1251]], "relaxed_in": "r²SCAN", "starting_structure": "a calculated one from the Alexandria database"}, "ground_state": {"method": "r²SCAN", "program": "dft", "energy_above_hull_meV_per_atom": 9, "magnetic_order": "none"}, "notes_on_the_results": {"notes": ["The gradients are for atoms at rest. Vzz is the tensor's principal value of largest size, in 10²¹ V/m², and η its asymmetry. C_Q is the size of eQVzz/h, for ⁹³Nb, which has spin 9/2 and Q = −320 mb (Stone, IAEA, INDC(NDS)-0833, 2021). A site's number counts its element's sites in the structure's order. None is given as a value, since a gradient at Nb didn't settle.", "At Nb1, Vzz = −0.49 along c and η = 0, so ⁹³Nb has C_Q = 3.78 MHz and its highest NQR line at 0.630 MHz. A coarser mesh of k-points changes it by 17%.", "The gradient at Nb2 didn't settle, since its Vzz of about −0.17 changes by 0.07 on a coarser mesh of k-points.", "By Löwdin's projections, Nb1's d orbitals hold 4.44 electrons, and dxy + dx²−y² − (dxz + dyz)/2 − dz² is +0.03, with z along the axis of Vzz. These counts move charge from anions to cations, so they compare only between sites with like neighbours, and to about 0.03 electron. A positive imbalance makes Vzz more positive, but uneven p orbitals, which aren't counted, often outweigh it.", "Vzz at other sites: Ta1 −0.44, Ta2 +0.63, Ta3 +0.28.", "At another element's site that isn't called unsure, a coarser mesh of k-points may change the gradient by up to a quarter, or by 0.04 × 10²¹ V/m² where it is small."]}, "run_times": {"this_property": ["r²SCAN single point with electric field gradients (8 atoms, 2,704 k-points): 12 s on 16 vCPUs (AMD EPYC).", "r²SCAN single point with electric field gradients (8 atoms, 1,350 k-points): 24 s on 4 vCPUs (AMD EPYC).", "r²SCAN single point (8 atoms, 676 k-points): 18 s on 4 vCPUs (AMD EPYC).", "Together these used 6.0 vCPU-minutes."]}}